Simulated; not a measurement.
{"formula": "CoP4O12", "space_group": "C2/c", "property": "electric field gradients and quadrupole couplings", "method": {"name": "r²SCAN+U (U = 2.3 eV on Co)", "program": "dft", "known_error": "In our tests on 74 crystals, none a known magnet or with a U, 83 quadrupole couplings lay typically 10% from the measured ones, but small ones can be far off, and in four salts with nearly degenerate d orbitals Fe's Mössbauer splittings were mostly 1.6 to 3 times too large."}, "notes": ["The gradients are for atoms at rest. Vzz is the tensor's principal value of largest size. A coupling is the size of eQVzz/h, for the isotope's tabulated quadrupole moment Q (Stone, IAEA, INDC(NDS)-0833, 2021). A site's number counts its element's sites in the structure's order.", "The gradients are those of the magnetic state, whose order, uneven filling of the orbitals or slight distortion can give a site a gradient or an asymmetry that the structure's symmetry forbids. Where it makes a site's atoms differ, the largest is given. An NQR line leaves out the hyperfine field of that order, which would split it.", "The remaining notes are on the crystal's structure and ground state.", "In our tests on oxides, the gap in r²SCAN with a U missed measured ones by 0.5 eV on average, and was about as often too wide as too narrow.", "r²SCAN+U can choose the wrong magnetic order, or give one to a crystal that really has none."], "caution": "The crystal's structure or ground state is in some doubt; see the notes after the results.", "values": {"sites": {"Co": {"Vzz_1e21_V_per_m2": 17.8, "asymmetry": 0.22, "Vzz_axis": "at 14° to its shortest bond (to O)", "isotope": "59Co", "quadrupole_coupling_size_MHz": 181, "highest_NQR_line_MHz": 38.5}, "P1": {"Vzz_1e21_V_per_m2": -7.21, "asymmetry": 0.68}, "P2": {"Vzz_1e21_V_per_m2": -6.65, "asymmetry": 0.4}, "O1": {"Vzz_1e21_V_per_m2": 13.3, "asymmetry": 0.18, "isotope": "17O", "quadrupole_coupling_size_MHz": 8.26, "highest_NQR_line_MHz": 2.46}, "O2": {"Vzz_1e21_V_per_m2": 13.8, "asymmetry": 0.32, "isotope": "17O", "quadrupole_coupling_size_MHz": 8.54, "highest_NQR_line_MHz": 2.51}, "O3": {"Vzz_1e21_V_per_m2": -12.5, "asymmetry": 0.63, "isotope": "17O", "quadrupole_coupling_size_MHz": 7.73, "highest_NQR_line_MHz": 2.17}, "O4": {"Vzz_1e21_V_per_m2": 9.53, "asymmetry": 0.26, "isotope": "17O", "quadrupole_coupling_size_MHz": 5.9, "highest_NQR_line_MHz": 1.75}, "O5": {"Vzz_1e21_V_per_m2": 8.99, "asymmetry": 0.31, "isotope": "17O", "quadrupole_coupling_size_MHz": 5.57, "highest_NQR_line_MHz": 1.64}, "O6": {"Vzz_1e21_V_per_m2": 8.8, "asymmetry": 0.58, "isotope": "17O", "quadrupole_coupling_size_MHz": 5.45, "highest_NQR_line_MHz": 1.55}, "O7": {"Vzz_1e21_V_per_m2": 14.0, "asymmetry": 0.35, "isotope": "17O", "quadrupole_coupling_size_MHz": 8.68, "highest_NQR_line_MHz": 2.54}}}, "structure": {"cell": {"a": 9.259, "b": 13.801, "c": 6.895, "beta": 109.65}, "sites": [["Co", "4e", 0, 0.1386, 0.25], ["P", "8f", 0.0643, 0.3424, 0.0835], ["P", "8f", 0.1388, 0.0734, 0.6954], ["O", "4e", 0, 0.392, 0.25], ["O", "4e", 0, 0.8802, 0.25], ["O", "8f", -0.0524, 0.3671, 0.8756], ["O", "8f", 0.1224, 0.0334, 0.1708], ["O", "8f", 0.1069, 0.2394, 0.1427], ["O", "8f", 0.1554, 0.1312, 0.5194], ["O", "8f", 0.2152, 0.403, 0.1086]], "relaxed_in": "r²SCAN+U (U = 2.3 eV on Co)", "starting_structure": "a calculated one from the Materials Project"}, "ground_state": {"method": "r²SCAN+U", "program": "dft", "energy_above_hull_meV_per_atom": 80, "magnetic_order": "antiferromagnetic", "kind_of_order_is_decided_in_this_method": false}, "notes_on_the_results": {"notes": ["By Löwdin's projections, Co's d orbitals hold 6.76 electrons, and dxy + dx²−y² − (dxz + dyz)/2 − dz² is +0.70, with z along the axis of Vzz. These counts move charge from anions to cations, so they compare only between sites with like neighbours, and to about 0.03 electron. A positive imbalance makes Vzz more positive, but uneven p orbitals, which aren't counted, often outweigh it.", "The remaining notes are on the crystal's structure and ground state.", "The crystal's relaxation moved far from the starting structure.", "In its magnetic order, a distortion shifts atoms by up to 0.01 Å, which is averaged out in the structure that is given.", "The electrons with a U may settle in several states, and this is the lowest that a search found in this cell."]}, "run_times": {"this_property": ["r²SCAN+U single point with electric field gradients (68 atoms, 48 k-points, spin-polarised): 5.6 min on 16 vCPUs (Intel Xeon).", "r²SCAN+U single point (68 atoms, 48 k-points, spin-polarised): 8.9 min on 16 vCPUs (Intel Xeon).", "Together these used 3.9 vCPU-hours."]}}